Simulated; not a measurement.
{"formula": "Lu2WO6", "space_group": "P2/c", "property": "point defect", "of": {"defect": "Zr on Lu's site", "site": ["Lu", "4g", 0.2963, 0.3167, 0.9213]}, "method": {"name": "HSE06 supercell at one k-point, with the atoms held where r²SCAN left them after a search in PBEsol, and corrected for its size", "program": "VASP 6.6.1, with our DFT code for the band gap and the permittivities, and pydefect 0.10.1 for the correction"}, "notes": ["Charges from +1 to −1 were calculated, in a supercell of 72 atoms whose images lie 9.2 Å apart. There, at one mean-value k-point, away from Γ, VASP relaxed twelve defect structures with PBEsol, and then, with r²SCAN, the best at each charge that the defect held. A relaxation stops, often at its first step in the second functional, once it is predicted to gain under 4 meV more in the first or 8 meV in the second, and that gain is counted. One that runs out of steps may have up to 50 meV left. The size correction (after Kumagai and Oba) uses a static permittivity of 16 to 29 by axis. Of three sites it is on the one that is lowest at a charge of +1, by 0.05 and 0.43 eV in PBEsol. Its other charges were started only there, and on another site its levels may differ.", "Only the nearest neighbours are listed, so longer bonds may be left out.", "In such a compound of W, HSE06's gap may be too wide as well as too narrow, and the levels' depths err with it.", "The remaining notes are on the crystal's structure and ground state.", "In a wide-gap oxide of Ti, V, Nb, Ta, Mo or W, the gap in r²SCAN is typically 0 to 15% below the measured edge of absorption, by our tests.", "With spin–orbit coupling a gap in r²SCAN is usually too narrow, so it needn't be nearer the real one than the gap without."], "caution": "Some of these results are doubtful; see the notes after them.", "structure": {"cell": {"a": 7.536, "b": 5.258, "c": 11.195, "beta": 104.74}, "sites": [["Lu", "2e", 0, 0.1833, 0.25], ["Lu", "2f", 0.5, 0.2395, 0.25], ["Lu", "4g", 0.2963, 0.3167, 0.9213], ["W", "4g", 0.2213, 0.2438, 0.6132], ["O", "4g", 0.012, 0.142, 0.8863], ["O", "4g", 0.1326, 0.3466, 0.4499], ["O", "4g", 0.2105, 0.4827, 0.2291], ["O", "4g", 0.2894, 0.036, 0.7744], ["O", "4g", 0.3476, 0.0332, 0.0696], ["O", "4g", 0.4396, 0.4588, 0.604]], "relaxed_in": "r²SCAN", "starting_structure": "a measured one from the Crystallography Open Database"}, "values": {"host_band_gap_eV": 4.71, "stable_charges": [1, 0], "further_charges_may_be_stable": true, "transition_levels": [{"charges": "+1/0", "above_valence_band_eV": 3.91, "below_conduction_band_eV": 0.8}]}, "ground_state": {"method": "r²SCAN", "program": "our DFT code", "energy_above_hull_meV_per_atom": 0, "magnetic_order": "none"}, "notes_on_the_results": {"notes": ["VASP then ran HSE06 on three of the defect's structures and on the perfect cell, with the atoms held. Those are the states that were stable in r²SCAN or might become so, with any other spin that lay lowest in PBEsol but that neither of the two could hold, and the hybrid hasn't tested any other charge. The valence-band top is the perfect cell's highest level, moved by r²SCAN's step from its k-point to the true top, and the gap of 4.7 eV is HSE06's by our DFT code. These values leave out spin–orbit coupling, which narrows the ground state's gap by 0.16 eV.", "As the Fermi level rises through the gap, the defect's charge goes from +1 to 0. (+1/0) lies 3.91 eV above the valence-band top and 0.80 eV below the conduction-band bottom. No negative state was found to be stable in the gap (but no starting structure put a second electron into the first one's distortion).", "Counting from the valence-band top, the study from r²SCAN's energies, in the same gap, has (+1/0) at 3.74 eV. That study's energy at a charge of 0 isn't plain r²SCAN's, whose self-interaction tends to spread a carrier. The trapped electron's energy is taken from its orbital, as calculated in the same structure without that carrier.", "At a charge of +1, it has 7 O at 2.11 to 2.27 Å, where Lu had 7 O at 2.19 to 2.37 Å. At a charge of 0, with one unpaired electron and 84% of the atoms' spin on one W, it has 7 O at 2.07 to 2.29 Å, where Lu had 7 O at 2.19 to 2.37 Å.", "With self-interaction taken out, the study in r²SCAN traps an electron 0.98 eV from the conduction-band bottom, at a charge of 0. Methods can differ by half an eV or more on such a carrier, even on one structure.", "Where Zr has a partly filled d or f shell, its levels are less sure, since its structures and spins come from semilocal functionals, and a hybrid too can misplace such a shell. At a charge of −1 the extra electrons spread widely from each of the search's usual starting structures that settled in PBEsol, whose conduction band lies too low. So four distorted starting structures were relaxed again at a k-point where that band lies 0.06 eV higher. None gave a settled structure with those electrons localised in the gap. A DX centre isn't ruled out.", "The remaining notes are on the crystal's structure and ground state.", "Learned potentials relaxed some other structures of this formula and put them higher, and DFT didn't calculate them, so one may still be lower.", "The ground state's band edges weren't searched for again with spin–orbit coupling, so its gap with that may be too wide."], "on_the_method": {"known_error": "Twenty donors' levels were 0.13 eV from measured ones on average, but the eight deeper than 0.1 eV were 0.3 off and the worst 1.2."}}, "run_times": {"this_property": ["Our DFT code, r²SCAN single point (36 atoms, 24 k-points): 49 s on 4 vCPUs (Intel Xeon Platinum 8488C).", "Our DFT code, HSE06 single point with band energies (36 atoms, 12 k-points, bands at 3 k-points): 3.9 min on 16 vCPUs (AMD EPYC).", "Our DFT code, r²SCAN single point with band energies (36 atoms, 50 k-points, bands at 4 k-points): 32 s on 4 vCPUs (Intel Xeon 6975P-C).", "Our DFT code, r²SCAN DFPT Γ-point phonons, permittivity and Born charges with their ground state (36 atoms, 24 k-points, further k-points of its own for the field's response): 1.8 min on 16 vCPUs (AMD EPYC).", "pydefect, finite-size charge corrections, 21 runs: 2 to 3 s each on 4 vCPUs (AMD EPYC), summing to 53 s.", "Its runs, timed or not, include those on the perfect crystal, and the semilocal search for the defect's structures."]}}